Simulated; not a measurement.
{"formula": "Zr2Ni4Al3", "space_group": "Cmce", "property": "plasma frequency and Fermi velocity", "method": {"name": "r²SCAN", "program": "The DFT code and BoltzTraP2 26.3.1", "known_error": "In our tests on 28 metals, its plasma frequencies missed the measured ones by 13% in the median and were mostly too high, most of all in the magnets Fe and FeSn, at 1.7 and 2.6 times the measured."}, "notes": ["BoltzTraP2 interpolated the bands from 980 irreducible k-points. The sums over the Fermi surface are at 300 K, without spin–orbit coupling. The plasma frequency is Drude's, unscreened. All electrons are taken to have one mean free path λ, which isn't calculated. Correlations that make electrons heavier are left out."], "values": {"plasma_frequency_eV": 2.63, "rms_fermi_velocity_1e5_m_per_s": 2.2, "resistivity_times_mean_free_path_1e-16_ohm_m2": 17.1, "lowest_plasma_frequency_eV": 2.45, "highest_plasma_frequency_eV": 2.84, "resistivity_times_mean_free_path_along_best_axis_1e-16_ohm_m2": 15.0, "resistivity_times_mean_free_path_along_worst_axis_1e-16_ohm_m2": 21.1}, "structure": {"cell": {"a": 5.173, "b": 14.478, "c": 6.901}, "sites": [["Zr", "8f", 0, 0.1024, 0.4086], ["Ni", "8e", 0.25, 0.4325, 0.25], ["Ni", "8f", 0, 0.1717, 0.0185], ["Al", "4a", 0, 0, 0], ["Al", "8e", 0.25, 0.2667, 0.25]], "relaxed_in": "r²SCAN", "starting_structure": "a calculated one from the Alexandria database"}, "ground_state": {"method": "r²SCAN", "program": "dft", "energy_above_hull_meV_per_atom": 85, "magnetic_order": "none"}, "notes_on_the_results": {"notes": ["The plasma frequency is 2.84 eV along a, 2.58 along c and 2.45 along b, with a root mean square of 2.63. On their own k-mesh, these sums have 0.78 states per eV and atom at the Fermi level.", "The resistivity times λ is 15.0 × 10⁻¹⁶ Ω m² along a, 16.3 along c and 21.1 along b, with a harmonic mean of 17.1."]}, "run_times": {"this_property": ["r²SCAN single point with band energies, 8 runs (18 atoms, 200 k-points): from 10 s (bands at 70 k-points) to 61 s (bands at 380 k-points) on 16 vCPUs, summing to 5.4 min.", "BoltzTraP2, band interpolation and Boltzmann transport, 4 runs (18 atoms, 10 bands): from 4 s (70 irreducible k-points) to 7 s (980 irreducible k-points) on 4 vCPUs (AMD EPYC), summing to 21 s.", "Together these used 87 vCPU-minutes."]}}